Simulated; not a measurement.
{"formula": "Pd6Pt2Ge", "space_group": "P-1", "property": "plasma frequency and Fermi velocity", "method": {"name": "r²SCAN", "program": "The DFT code and BoltzTraP2 26.3.1", "known_error": "In our tests on 28 metals, its plasma frequencies missed the measured ones by 13% in the median and were mostly too high, most of all in the magnets Fe and FeSn, at 1.7 and 2.6 times the measured."}, "notes": ["BoltzTraP2 interpolated the bands from 13231 irreducible k-points. The sums over the Fermi surface are at 300 K, without spin–orbit coupling. The plasma frequency is Drude's, unscreened. All electrons are taken to have one mean free path λ, which isn't calculated. Correlations that make electrons heavier are left out."], "values": {"plasma_frequency_eV": 3.77, "rms_fermi_velocity_1e5_m_per_s": 2.6, "resistivity_times_mean_free_path_1e-16_ohm_m2": 10.6, "lowest_plasma_frequency_eV": 3.3, "highest_plasma_frequency_eV": 4.28, "resistivity_times_mean_free_path_along_best_axis_1e-16_ohm_m2": 8.58, "resistivity_times_mean_free_path_along_worst_axis_1e-16_ohm_m2": 13.0}, "structure": {"cell": {"a": 4.732, "b": 4.81, "c": 6.348, "alpha": 81.19, "beta": 73.09, "gamma": 77.77}, "sites": [["Pd", "2i", 0.1083, 0.2208, 0.5534], ["Pd", "2i", 0.329, 0.6679, 0.6704], ["Pd", "2i", 0.4589, 0.896, 0.2166], ["Pt", "2i", 0.2182, 0.4635, 0.1105], ["Ge", "1a", 0, 0, 0]], "relaxed_in": "r²SCAN", "starting_structure": "a calculated one from the Alexandria database"}, "ground_state": {"method": "r²SCAN", "program": "dft", "energy_above_hull_meV_per_atom": 69, "magnetic_order": "none"}, "notes_on_the_results": {"notes": ["The plasma frequency is 4.28 eV at 7° from [1−1−1], 3.65 at 13° from [01−1] and 3.30 at 16° from a, with a root mean square of 3.77. On their own k-mesh, these sums have 1.20 states per eV and atom at the Fermi level.", "The resistivity times λ is 8.58 × 10⁻¹⁶ Ω m² at 6° from [1−1−1], 11.2 at 15° from [01−1] and 13.0 at 17° from a, with a harmonic mean of 10.6."]}, "run_times": {"this_property": ["r²SCAN single point with band energies, 29 runs (9 atoms, 360 k-points): from 12 s (bands at 320 k-points) to 55 s (bands at 302 k-points) on 16 vCPUs, summing to 12 min.", "BoltzTraP2, band interpolation and Boltzmann transport, 3 runs (9 atoms): from 8 s (9 bands, 302 irreducible k-points) to 27 s (10 bands, 2,242 irreducible k-points) on 4 vCPUs (AMD EPYC), summing to 45 s.", "BoltzTraP2, band interpolation and Boltzmann transport, 2 runs (9 atoms, 10 bands): 92 s (6,562 irreducible k-points) and 8.3 min (13,231 irreducible k-points) on 32 vCPUs.", "Together these used 8.6 vCPU-hours."]}}